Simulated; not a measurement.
{"formula": "Bi2O2Se", "space_group": "I4/mmm", "property": "relaxed structure and ground state", "method": {"name": "vdW-DF2", "program": "VASP 6.6.1", "in_general": "The crystal is relaxed with density functional theory in VASP, a plane-wave PAW code, using vdW-DF2, a nonlocal van der Waals functional, with spin. DFT starts from a learned potential's guess (PET-MAD or PET-OMat) where that lies near the starting structure, and from the starting structure too where the guess goes far. A few collinear magnetic orders are tried wherever a moment survives, and the relaxation keeps the starting symmetry unless such an order lowers it. All this is at 0 K, for perfectly ordered crystals, without zero-point energy, spin–orbit coupling or a Hubbard U. VASP gives the energies, forces and stresses, and our own optimiser moves the atoms and the cell, with the stress corrected for the finite cutoff.", "caveats": ["Spin–orbit coupling, which is left out, may narrow or close this gap. In our tests on 266 insulators with bismuth, pooled over methods from PBE and r²SCAN to hybrids and G₀W₀, it took 0.45 eV off the gap in the median, and up to 1.7."]}, "structure": {"cell": {"a": 4.029, "c": 12.853}, "sites": [["Bi", "4e", 0, 0, 0.3504], ["O", "4d", 0, 0.5, 0.25], ["Se", "2a", 0, 0, 0]], "relaxed_in": "vdW-DF2", "starting_structure": "a calculated one from the Materials Project", "before_relaxation": {"space_group": "I4/mmm", "cell": {"a": 3.891, "c": 12.249}, "sites": [["Bi", "4e", 0, 0, 0.3527], ["O", "4d", 0, 0.5, 0.25], ["Se", "2a", 0, 0, 0]]}}, "values": {"volume_Å3_per_atom": 20.86, "density_g_per_cm3": 8.42, "formation_energy_eV_per_atom": -1.052, "band_gap_eV": 0.21, "least_direct_gap_eV": 1.01, "magnetic_order": "none"}, "notes_on_the_results": {"notes": ["Relaxed Bi₂O₂Se: space group I4/mmm, 5 atoms in the primitive cell, 20.86 Å³ per atom, 8.42 g/cm³", "Neighbours: Bi has 4 O at 2.39 Å and 4 Se at 3.44 Å. O has 4 Bi at 2.39 Å. Se has 8 Bi at 3.44 Å. The shortest Bi–Bi distance is 3.84 Å.", "Formation energy: −1.052 eV per atom, from rhombohedral Bi (space group R-3m), O₂ molecules and trigonal Se (space group P3_121).", "Magnetism: no moments survive from a start with parallel spins.", "Band gap (vdW-DF2): 0.21 eV, indirect, from a point near k = (0.53, 0, 0) to Γ. The least direct gap is 1.01 eV, at Γ. Spin–orbit coupling, which is left out, may narrow or close this gap. In our tests on 266 insulators with bismuth, pooled over methods from PBE and r²SCAN to hybrids and G₀W₀, it took 0.45 eV off the gap in the median, and up to 1.7. Here k is in the reciprocal axes of the conventional cell."]}, "run_times": {"this_calculation": ["VASP, vdW-DF2 single point (5 atoms, 75 k-points, spin-polarised, light settings): 27 s on 16 vCPUs (Intel Xeon).", "The learned potential PET-OMat, finite-difference Hessian to precondition DFT's relaxation, 2 runs (5 atoms): 6 to 9 s each on 4 vCPUs (AMD EPYC).", "VASP, vdW-DF2 relaxation, 2 runs (5 atoms): 94 s (243 k-points, 3 steps) and 1.7 min (100 k-points, 5 steps) on 16 vCPUs (AMD EPYC).", "VASP, vdW-DF2 single point with band energies (5 atoms, 243 k-points, bands at 147 k-points): 45 s on 16 vCPUs (AMD EPYC).", "Together these used 72 vCPU-minutes."]}}